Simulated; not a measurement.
{"formula": "EuCoTeO6", "space_group": "P-31c", "property": "magnetic ground state among collinear orders", "method": {"name": "r²SCAN+U (U = 2.3 eV on Co)", "program": "dft", "known_error": "On oxides and halides with a U in our tests, it told rightly whether a magnet has a net moment or is an antiferromagnet in 158 of 184, missed measured ordered moments by 0.3 μB on average, and gave an order to 10 of 11 that really have none. Its competing phases and elements may have used any of our builds. Put on one zero, their energies agreed within 0.13 meV per atom in nine of ten, but about one magnetic run in fifty ended in another state."}, "notes": ["The moments are spins alone, and a site's is that within a sphere whose radius is about 0.4 of its atom's shortest bond.", "The values with spin–orbit coupling rest on a further run, with no atom moved and the spins started along c. All the others leave it out.", "r²SCAN puts Eu's filled 4f levels too high, which narrows the gap of a compound of divalent Eu or closes it, and its volume can be 5% too small. It also binds trivalent Eu too weakly, by about 0.6 eV for each Eu atom beyond its usual error, in our test against measurement.", "Beside the open 4f shell of trivalent Ce, Eu or Yb, the gap in r²SCAN+U usually opens at the 4f levels, and was 4 to 8 times too narrow in our tests on five oxides."], "caution": "Some of these results are doubtful; see the notes after them.", "values": {"magnetic_order": "antiferromagnetic", "kind_of_order_is_decided_in_this_method": true, "net_moment_μB_per_formula_unit": 0.0, "site_moments_μB": {"Eu": [6.01, -6.01]}, "with_spin_orbit": {"sizes_of_spin_moments_μB": {"Eu": 5.97}}, "without_it_on_the_same_k_points": {"sizes_of_spin_moments_μB": {"Eu": 6.01}}, "list_of_orders_from_another_structure_or_filling": [{"order": "the ground state's order (spins opposed in none of the Eu–Eu pairs at 5.00 Å, none at 5.03 Å and all at 5.05 Å)", "energy_meV_per_magnetic_atom": -842}, {"order": "spins opposed in none of the Eu–Eu pairs at 5.00 Å, all at 5.03 Å and all at 5.05 Å", "energy_meV_per_magnetic_atom": -841}, {"order": "spins opposed in all of the Eu–Eu pairs at 5.00 Å, half at 5.03 Å and all at 5.05 Å", "energy_meV_per_magnetic_atom": -838}, {"order": "spins opposed in all of the Eu–Eu pairs at 5.00 Å, half at 5.03 Å and none at 5.05 Å", "energy_meV_per_magnetic_atom": -838}, {"order": "parallel spins (3.0 μB on Co)", "energy_meV_per_magnetic_atom": 0}]}, "structure": {"cell": {"a": 5.023, "c": 10.108}, "sites": [["Eu", "2b", 0, 0, 0], ["Co", "2c", "1/3", "2/3", 0.25], ["Te", "2d", "2/3", "1/3", 0.25], ["O", "12i", 0.0027, 0.3693, 0.1443]], "relaxed_in": "r²SCAN+U (U = 2.3 eV on Co)", "starting_structure": "a guess, made by putting other elements into another crystal's structure, and relaxing or resizing it with learned potentials"}, "ground_state": {"method": "r²SCAN+U", "program": "dft", "energy_above_hull_meV_per_atom": 0}, "notes_on_the_results": {"notes": ["By their coarse meshes of k-points, the list's energies can be several meV off.", "The runs in the list of orders had another structure, spin state or filling of the orbitals than the ground state, so their energies don't measure the coupling of its spins.", "Its Eu has a moment of about 6 μB, which marks it as trivalent, or nearly so. The real trivalent ion has no moment in its ground state, since its orbital moment, which is left out here, cancels its spin. r²SCAN+U also puts its one empty majority-spin 4f level at or just above the Fermi level, which closes any real gap or makes it far too narrow.", "Spins are parallel out to 5.02 Å, and opposed in all of the Eu–Eu pairs at 5.05 Å and in all at 7.13 Å. The spins form alternating (001) layers, 5.1 Å apart.", "This is the lowest state found from 21 collinear starts. The list's distances and energies, per Eu, are from rougher runs with fewer k-points, on one structure close to the final one. With the two compared states relaxed and with the full k-points, this state lies 3.8 meV per Eu below parallel spins. The list leaves out further states, from −838 up.", "Parallel spins gain 122 meV per Eu on leaving the crystal's symmetry, under which the electrons share a degenerate level's orbitals equally. That comes from filling some of those orbitals rather than others, together with the distortion, and mostly from the filling if the atoms hardly move. The comparison of the orders allows for it.", "Spin–orbit coupling, which the search of orders leaves out, splits an f shell's levels by itself, so the real crystal may gain nothing by distorting.", "A distortion to a lower symmetry strains the crystal by up to 0.5% and shifts atoms by up to 0.01 Å, which is averaged out in the structure that is given."]}}